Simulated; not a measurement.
{"formula": "Pd4Ag3Bi", "space_group": "I4/mmm", "property": "Bader charges", "method": {"name": "r²SCAN, with Bader's analysis of the density", "program": "our DFT code", "known_error": "In our tests on over 100 crystals, our DFT code's and VASP's mean charges of an element differed by 0.01 e in the median, and by about 0.3 e at most, in perchlorates, where our DFT code's match a calculation with all the electrons."}, "notes": ["A Bader charge is not an oxidation state: in a salt it's usually smaller, and in an alloy it also counts how the atoms share the space.", "Our own script averages the atoms' charges, and gives any maximum of the density on a bond between two like atoms of a non-metal or metalloid to those atoms.", "Electrons between the atoms, as in an electride, count as an atom's unless the density has a maximum there.", "The values leave out spin–orbit coupling."], "caution": "The crystal's structure or ground state is in some doubt; see the notes after the results.", "structure": {"cell": {"a": 4.761, "c": 12.005}, "sites": [["Pd", "8g", 0, 0.5, 0.1255], ["Ag", "2a", 0, 0, 0], ["Ag", "4e", 0, 0, 0.2442], ["Bi", "2b", 0, 0, 0.5]], "relaxed_in": "r²SCAN", "starting_structure": "a calculated one from the Alexandria database"}, "values": {"mean_charges_e": {"Pd": -0.21, "Ag": 0.08, "Bi": 0.58}, "mean_basin_volumes_Å3": {"Pd": 17.0, "Ag": 16.2, "Bi": 19.3}}, "ground_state": {"method": "r²SCAN", "program": "our DFT code", "energy_above_hull_meV_per_atom": 21, "magnetic_order": "none"}, "notes_on_the_results": {"notes": ["The remaining notes are on the crystal's structure and ground state.", "The crystal's relaxation moved far from the starting structure."]}, "run_times": {"this_property": ["Our DFT code, r²SCAN single point with Bader charges (8 atoms, 864 k-points): 21 s on 4 vCPUs (AMD EPYC)."]}}